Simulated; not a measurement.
{"material": "amorphous W₅₀B₄₀Si₁₀", "nominal_atomic_percent": {"B": 40.0, "Si": 10.0, "W": 50.0}, "how_its_cells_were_made": "The learned potential PET-MAD-S 1.6 cooled 6 melts of about 100 atoms (starting temperature 4400 to 4500 K) at 120 K/ps, with its pressure corrected to DFT's, to 45% of their starting temperature, and then to 300 K in a few ps. VASP, in r²SCAN at one k-point, without spin, then relaxed each glass's atoms and volume at 0 K. So fast a quench leaves more disorder than a real glass has, and the composition may really crystallise or unmix.", "cell": "Number 3 of 6. One cell's values scatter about the glass's.", "atoms_in_the_cell": {"B": 40, "Si": 10, "W": 50}, "structure": {"method": "A learned potential's quench, relaxed in r²SCAN by VASP.", "cubic_cell_side_angstrom": 10.574, "positions_angstrom": {"B": [[3.01, 3.69, 2.31], [10.56, 1.07, 10.26], [8.65, 5.38, 6.96], [7.93, 0.33, 4.49], [10.39, 7.73, 5.25], [2.94, 1.04, 7.29], [1.27, 0.06, 4.01], [6.06, 10.35, 2.13], [3.37, 8.57, 10.36], [1.32, 5.57, 0.91], [0.24, 8.34, 9.18], [3.25, 7.13, 7.64], [4.73, 9.68, 9.9], [4.54, 7.73, 6.71], [2.91, 7.65, 6.0], [1.35, 3.13, 2.32], [1.56, 10.56, 7.51], [5.2, 9.26, 6.2], [6.03, 4.12, 2.11], [7.05, 7.04, 9.44], [1.09, 8.78, 3.74], [1.03, 3.55, 6.97], [7.84, 9.08, 4.28], [6.23, 2.05, 5.24], [8.5, 8.22, 1.31], [9.91, 6.22, 4.44], [9.53, 8.57, 6.5], [8.29, 7.61, 10.35], [0.42, 6.69, 8.43], [7.49, 1.17, 7.48], [4.69, 7.79, 1.83], [8.9, 3.44, 3.97], [5.12, 1.29, 2.37], [5.2, 3.12, 6.14], [8.64, 3.63, 7.25], [2.09, 5.29, 2.46], [3.93, 6.8, 0.55], [2.61, 9.63, 3.24], [8.95, 3.4, 2.18], [6.31, 8.38, 4.99]], "Si": [[5.89, 6.11, 4.69], [6.59, 7.56, 7.43], [8.99, 1.51, 1.05], [2.28, 4.08, 9.86], [3.66, 1.89, 5.39], [8.7, 5.4, 10.54], [6.19, 2.48, 8.84], [4.66, 4.54, 9.39], [3.68, 5.43, 5.11], [7.39, 10.23, 8.91]], "W": [[7.53, 9.69, 6.44], [5.31, 0.85, 7.03], [1.1, 8.38, 7.13], [2.83, 1.4, 3.11], [10.47, 4.95, 2.68], [4.89, 7.25, 9.17], [2.3, 7.68, 1.88], [7.22, 4.89, 8.56], [9.91, 10.47, 7.77], [7.43, 3.46, 0.56], [3.54, 9.41, 7.99], [9.73, 7.79, 3.03], [10.41, 1.83, 3.27], [1.56, 6.59, 4.45], [9.93, 9.94, 4.82], [10.24, 4.65, 8.46], [2.2, 6.81, 9.69], [6.44, 0.94, 0.35], [5.1, 5.39, 7.04], [8.8, 1.86, 5.77], [1.05, 1.59, 5.78], [8.17, 6.99, 5.48], [7.68, 5.21, 3.09], [2.04, 1.77, 0.63], [1.99, 3.8, 4.39], [8.28, 10.17, 2.4], [7.18, 4.11, 5.58], [2.91, 10.07, 5.47], [10.34, 7.08, 0.39], [6.04, 5.86, 0.68], [1.58, 9.88, 9.92], [3.28, 3.35, 7.37], [5.75, 10.47, 4.27], [9.28, 9.78, 10.39], [8.81, 2.12, 8.99], [6.71, 7.76, 2.86], [6.5, 8.76, 0.45], [4.27, 5.63, 2.61], [3.94, 1.16, 9.39], [3.94, 10.03, 1.46], [10.1, 4.39, 5.56], [4.57, 3.04, 0.85], [1.88, 5.58, 6.98], [0.64, 10.05, 1.88], [4.85, 3.29, 3.74], [7.24, 2.15, 3.18], [4.13, 8.07, 4.11], [10.5, 3.43, 0.42], [1.18, 2.02, 8.61], [8.99, 7.37, 8.27]]}}, "density": {"method": "The volume that VASP's r²SCAN gave after the learned potential's quench.", "known_error": "Against 31 measured amorphous metals it was 3% high on average, and its root-mean-square error in a change was 9%.", "g_per_cm3": 13.9}, "resistivity": {"method": "Calculated by the Kubo–Greenwood formula, in r²SCAN without spin, by our plane-wave PAW DFT code, at 500 eV on a shifted 3×3×3 mesh. The formula's delta function is broadened to a half-width of 0.1 eV at 1/e of its height. The conductivity is averaged over the axes. The structure is VASP's relaxed one, with no thermal motion, so the temperature enters only by the Fermi function. Spin–orbit coupling, localisation beyond the cell, and a real sample's impurities, voids and surfaces are left out.", "known_error": "It narrowly missed our bar on 93 measured amorphous metals with under 40% of Mn, Fe and Co. It was about 10% low on average, and the root-mean-square error of the logarithm was 26% (32% among films), against 53% for one constant. By a split made afterwards, the 71 that are based on transition metals give 21% against 28%, with 83% of clearly different pairs in the right order, where our bar is 85%. All ten that measure over 300 µΩ cm came out at 0.4 to 0.7 of that. Only one of the 93 held nitrogen, and none was a boride or phosphide of an early transition metal.", "at_300_k_microohm_cm": 173.0, "at_other_broadenings_microohm_cm": {"0.05 eV": 177.0, "0.2 eV": 174.0, "0.4 eV": 163.0}, "notes_on_the_results": {"cautions": ["Among the checked alloys that were calculated at 100 to 200 µΩ cm, one constant did as well as this method (22%), so a small difference from another such alloy may not be real."]}}, "density_of_states": {"method": "Our sums over the same levels, in r²SCAN without spin, by our plane-wave PAW DFT code, each broadened by exp(−x²/s²) with s = 0.15 eV, and counting both spins.", "known_error": "It wasn't checked against measurements. A measured Sommerfeld coefficient is larger than the bare one, by the electrons' coupling to vibrations and spins.", "at_the_fermi_level_per_ev_and_atom": 0.37}, "run_times": ["r²SCAN ground state and Kubo–Greenwood sums in our DFT code (100 atoms): 93 s on 16 vCPUs (AMD EPYC)."]}